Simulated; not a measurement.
{"material": "amorphous Al₀.₉P₀.₁O₁.₆ on GaN", "family": "amorphous insulators on GaN and silicon carbide", "design": {"channel": "GaN", "host": "Al", "guest": "P", "share": 0.1, "nitrogen": 0}, "what": "one periodic stack of amorphous Al₀.₉P₀.₁O₁.₆ and GaN(0001), with two interfaces", "formula": "Al45Ga120H18N120O89P5", "method": "Quenched from the melt with the learned potential PET-MAD, and partly relaxed in r²SCAN with the channel's inner planes held. The barriers use this stack's line-up, HSE06 edges for the channel, and dielectric-dependent PBE0 edges for the vibrating glass. The channel is two mirrored halves, whose backs are capped with hydrogen and face each other across a gap.", "check_against_measurements": {"summary": "Barriers for holes were compared with 18 photoemission values from three groups, mostly of simple oxides on GaN. A change of insulator within one group's values was 0.63 eV off, against 1.03 eV for predicting no change, but among the metal oxides alone it was hardly better than predicting no change. Barriers for electrons failed the same check (1.6 eV off, no better than no change), and oxynitrides, the interface's own dipole and the other properties are unchecked.", "properties": {"barrier for holes": {"bar": "missed, with an error in a change of 0.63 eV, where 0.5 was allowed and predicting no change gives 1.03", "least_change_taken_as_resolved": "0.65 eV"}}, "failed": {"barrier for electrons": "an error in a change of 1.63 eV, against a bar of 0.50 and 1.60 for predicting no change"}}, "known_limit": "Against 12 measured cases on GaN and SiC, ten of this method's conduction edges were within about 0.8 eV, as often high as low. MgO's was about 3 eV too low, and that of an oxide of Al and Ti 1.5 eV too high. So a change in the barrier for electrons between insulators was no better than predicting none.", "caveats": ["By our own rule, a cell is partly crystallised if its cations' strongest Bragg peak is over half a perfect crystal's. Glassy ones have 0.15 to 0.4 of it, and some lie between.", "The hybrid's gaps of these glasses can miss those of real films by about 2 eV either way. Silica's is 9.9 eV against a measured 8.9 (Afanas'ev and Stesmans, 2000), and MgO's barriers on GaN are 2.3 eV for holes and 0.1 for electrons, against a measured 1.2 and 2.8 (Supardan and colleagues, 2019)."], "against_photoemission": "This very pair wasn't compared. In the check's Al₂O₃ on GaN, the insulator's conduction edge over the channel's valence edge is 0.13 eV above the median of 3 series of measurements (whose values span 0.8 eV), and the barrier for holes is within 0.1 eV of the median of 2 series of measurements (whose values span 0.8 eV). This design may miss by another amount.", "quench_ps": 13.8, "partly_crystallised": false, "strongest_bragg_peak_of_the_cations": 0.202, "barriers_ev": {"electrons": 3.338, "holes": 1.089}, "r2scan_gap_at_one_k_point_ev": 1.291, "largest_force_left_ev_angstrom": 0.103, "structure_from_learned_potential": {"lattice_angstrom": [[9.567, 5.524, 0.0], [-9.567, 5.524, 0.0], [0.0, 0.0, 47.305]], "sites_fractional": [["Ga", 0.999, 0.5004, 0.5935], ["Ga", 0.1719, 0.8324, 0.5896], ["Ga", 0.0072, 0.0008, 0.5896], ["Ga", 0.1706, 0.3296, 0.5927], ["Ga", 0.3345, 0.6659, 0.5897], ["Ga", 0.3327, 0.1642, 0.5925], ["Ga", 0.5038, 0.5043, 0.5944], ["Ga", 0.6761, 0.8373, 0.5942], ["Ga", 0.4993, 0.0074, 0.5958], ["Ga", 0.6751, 0.3345, 0.5914], ["Ga", 0.8284, 0.6569, 0.5953], ["Ga", 0.8324, 0.1629, 0.5911], ["N", 0.167, 0.6621, 0.5774], ["N", 0.3367, 0.001, 0.5784], ["N", 0.1713, 0.1686, 0.5773], ["N", 0.3362, 0.4988, 0.5793], ["N", 0.5053, 0.8383, 0.5828], ["N", 0.5042, 0.3361, 0.5817], ["N", 0.6691, 0.6684, 0.5801], ["N", 0.8369, 0.9988, 0.5782], ["N", 0.6661, 0.1629, 0.5782], ["N", 0.8389, 0.5042, 0.5782], ["N", 0.9982, 0.826, 0.5809], ["N", 0.0027, 0.3334, 0.5814], ["Ga", 0.1659, 0.6653, 0.537], ["Ga", 0.3349, 0.0008, 0.5377], ["Ga", 0.1677, 0.1674, 0.5371], ["Ga", 0.3339, 0.4992, 0.5379], ["Ga", 0.5019, 0.8357, 0.5391], ["Ga", 0.5006, 0.3341, 0.5389], ["Ga", 0.6673, 0.6669, 0.5387], ["Ga", 0.8331, 0.9995, 0.5375], ["Ga", 0.6659, 0.1657, 0.5378], ["Ga", 0.8346, 0.5014, 0.5377], ["Ga", 0.9987, 0.831, 0.5384], ["Ga", 0.0006, 0.3339, 0.5387], ["N", 0.0, 0.5, 0.5247], ["N", 0.1667, 0.8333, 0.5247], ["N", 0.0, 0.0, 0.5247], ["N", 0.1667, 0.3333, 0.5247], ["N", 0.3333, 0.6667, 0.5247], ["N", 0.3333, 0.1667, 0.5247], ["N", 0.5, 0.5, 0.5247], ["N", 0.6667, 0.8333, 0.5247], ["N", 0.5, 0.0, 0.5247], ["N", 0.6667, 0.3333, 0.5247], ["N", 0.8333, 0.6667, 0.5247], ["N", 0.8333, 0.1667, 0.5247], ["Ga", 0.0, 0.5, 0.4833], ["Ga", 0.1667, 0.8333, 0.4833], ["Ga", 0.0, 0.0, 0.4833], ["Ga", 0.1667, 0.3333, 0.4833], ["Ga", 0.3333, 0.6667, 0.4833], ["Ga", 0.3333, 0.1667, 0.4833], ["Ga", 0.5, 0.5, 0.4833], ["Ga", 0.6667, 0.8333, 0.4833], ["Ga", 0.5, 0.0, 0.4833], ["Ga", 0.6667, 0.3333, 0.4833], ["Ga", 0.8333, 0.6667, 0.4833], ["Ga", 0.8333, 0.1667, 0.4833], ["N", 0.1667, 0.6667, 0.4698], ["N", 0.3333, 1.0, 0.4698], ["N", 0.1667, 0.1667, 0.4698], ["N", 0.3333, 0.5, 0.4698], ["N", 0.5, 0.8333, 0.4698], ["N", 0.5, 0.3333, 0.4698], ["N", 0.6667, 0.6667, 0.4698], ["N", 0.8333, 1.0, 0.4698], ["N", 0.6667, 0.1667, 0.4698], ["N", 0.8333, 0.5, 0.4698], ["N", 0.0, 0.8333, 0.4698], ["N", 1.0, 0.3333, 0.4698], ["Ga", 0.1667, 0.6667, 0.4284], ["Ga", 0.3333, 1.0, 0.4284], ["Ga", 0.1667, 0.1667, 0.4284], ["Ga", 0.3333, 0.5, 0.4284], ["Ga", 0.5, 0.8333, 0.4284], ["Ga", 0.5, 0.3333, 0.4284], ["Ga", 0.6667, 0.6667, 0.4284], ["Ga", 0.8333, 1.0, 0.4284], ["Ga", 0.6667, 0.1667, 0.4284], ["Ga", 0.8333, 0.5, 0.4284], ["Ga", 0.0, 0.8333, 0.4284], ["Ga", 1.0, 0.3333, 0.4284], ["N", 0.0, 0.5, 0.4149], ["N", 0.1667, 0.8333, 0.4149], ["N", 0.0, 0.0, 0.4149], ["N", 0.1667, 0.3333, 0.4149], ["N", 0.3333, 0.6667, 0.4149], ["N", 0.3333, 0.1667, 0.4149], ["N", 0.5, 0.5, 0.4149], ["N", 0.6667, 0.8333, 0.4149], ["N", 0.5, 0.0, 0.4149], ["N", 0.6667, 0.3333, 0.4149], ["N", 0.8333, 0.6667, 0.4149], ["N", 0.8333, 0.1667, 0.4149], ["Ga", 0.0, 0.5, 0.3735], ["Ga", 0.1667, 0.8333, 0.3735], ["Ga", 0.0, 0.0, 0.3735], ["Ga", 0.1667, 0.3333, 0.3735], ["Ga", 0.3333, 0.6667, 0.3735], ["Ga", 0.3333, 0.1667, 0.3735], ["Ga", 0.5, 0.5, 0.3735], ["Ga", 0.6667, 0.8333, 0.3735], ["Ga", 0.5, 0.0, 0.3735], ["Ga", 0.6667, 0.3333, 0.3735], ["Ga", 0.8333, 0.6667, 0.3735], ["Ga", 0.8333, 0.1667, 0.3735], ["N", 0.1667, 0.6667, 0.36], ["N", 0.3333, 1.0, 0.36], ["N", 0.1667, 0.1667, 0.36], ["N", 0.3333, 0.5, 0.36], ["N", 0.5, 0.8333, 0.36], ["N", 0.5, 0.3333, 0.36], ["N", 0.6667, 0.6667, 0.36], ["N", 0.8333, 1.0, 0.36], ["N", 0.6667, 0.1667, 0.36], ["N", 0.8333, 0.5, 0.36], ["N", 0.0, 0.8333, 0.36], ["N", 1.0, 0.3333, 0.36], ["H", 0.3333, 1.0, 0.3384], ["H", 0.1667, 0.1667, 0.3384], ["H", 0.3333, 0.5, 0.3384], ["H", 0.5, 0.8333, 0.3384], ["H", 0.6667, 0.6667, 0.3384], ["H", 0.6667, 0.1667, 0.3384], ["H", 0.8333, 0.5, 0.3384], ["H", 0.0, 0.8333, 0.3384], ["H", 1.0, 0.3333, 0.3384], ["Ga", 0.9975, 0.5035, 0.0016], ["Ga", 0.1626, 0.839, 0.0024], ["Ga", 0.0032, 0.0082, 0.0006], ["Ga", 0.1657, 0.3367, 0.9997], ["Ga", 0.3282, 0.6699, 0.0023], ["Ga", 0.3304, 0.1729, 0.999], ["Ga", 0.4967, 0.5109, 0.9966], ["Ga", 0.6603, 0.8371, 0.9995], ["Ga", 0.4989, 0.0082, 0.9995], ["Ga", 0.6647, 0.3405, 0.0011], ["Ga", 0.8341, 0.674, 0.0004], ["Ga", 0.8327, 0.1727, 0.0002], ["N", 0.1624, 0.6699, 0.0147], ["N", 0.3326, 0.006, 0.0132], ["N", 0.1677, 0.1727, 0.0143], ["N", 0.3296, 0.5034, 0.0137], ["N", 0.4954, 0.8394, 0.014], ["N", 0.4977, 0.3428, 0.0123], ["N", 0.6664, 0.6732, 0.0125], ["N", 0.831, 0.0036, 0.0123], ["N", 0.6667, 0.1733, 0.0137], ["N", 0.8317, 0.5053, 0.0139], ["N", 0.9965, 0.8387, 0.0149], ["N", 0.9978, 0.3373, 0.0135], ["Ga", 0.1663, 0.6668, 0.0556], ["Ga", 0.334, 0.0014, 0.0547], ["Ga", 0.1673, 0.1674, 0.055], ["Ga", 0.3332, 0.4996, 0.0547], ["Ga", 0.4998, 0.8345, 0.0551], ["Ga", 0.4991, 0.335, 0.0541], ["Ga", 0.6661, 0.667, 0.0542], ["Ga", 0.8331, 0.0, 0.0544], ["Ga", 0.6669, 0.1674, 0.055], ["Ga", 0.8331, 0.5007, 0.0552], ["Ga", 0.9991, 0.8338, 0.0555], ["Ga", 0.0002, 0.3335, 0.0549], ["N", 0.0, 0.5, 0.0684], ["N", 0.1667, 0.8333, 0.0684], ["N", 0.0, 0.0, 0.0684], ["N", 0.1667, 0.3333, 0.0684], ["N", 0.3333, 0.6667, 0.0684], ["N", 0.3333, 0.1667, 0.0684], ["N", 0.5, 0.5, 0.0684], ["N", 0.6667, 0.8333, 0.0684], ["N", 0.5, 0.0, 0.0684], ["N", 0.6667, 0.3333, 0.0684], ["N", 0.8333, 0.6667, 0.0684], ["N", 0.8333, 0.1667, 0.0684], ["Ga", 0.0, 0.5, 0.1098], ["Ga", 0.1667, 0.8333, 0.1098], ["Ga", 0.0, 0.0, 0.1098], ["Ga", 0.1667, 0.3333, 0.1098], ["Ga", 0.3333, 0.6667, 0.1098], ["Ga", 0.3333, 0.1667, 0.1098], ["Ga", 0.5, 0.5, 0.1098], ["Ga", 0.6667, 0.8333, 0.1098], ["Ga", 0.5, 0.0, 0.1098], ["Ga", 0.6667, 0.3333, 0.1098], ["Ga", 0.8333, 0.6667, 0.1098], ["Ga", 0.8333, 0.1667, 0.1098], ["N", 0.1667, 0.6667, 0.1233], ["N", 0.3333, 1.0, 0.1233], ["N", 0.1667, 0.1667, 0.1233], ["N", 0.3333, 0.5, 0.1233], ["N", 0.5, 0.8333, 0.1233], ["N", 0.5, 0.3333, 0.1233], ["N", 0.6667, 0.6667, 0.1233], ["N", 0.8333, 1.0, 0.1233], ["N", 0.6667, 0.1667, 0.1233], ["N", 0.8333, 0.5, 0.1233], ["N", 0.0, 0.8333, 0.1233], ["N", 1.0, 0.3333, 0.1233], ["Ga", 0.1667, 0.6667, 0.1647], ["Ga", 0.3333, 1.0, 0.1647], ["Ga", 0.1667, 0.1667, 0.1647], ["Ga", 0.3333, 0.5, 0.1647], ["Ga", 0.5, 0.8333, 0.1647], ["Ga", 0.5, 0.3333, 0.1647], ["Ga", 0.6667, 0.6667, 0.1647], ["Ga", 0.8333, 1.0, 0.1647], ["Ga", 0.6667, 0.1667, 0.1647], ["Ga", 0.8333, 0.5, 0.1647], ["Ga", 0.0, 0.8333, 0.1647], ["Ga", 1.0, 0.3333, 0.1647], ["N", 0.0, 0.5, 0.1782], ["N", 0.1667, 0.8333, 0.1782], ["N", 0.0, 0.0, 0.1782], ["N", 0.1667, 0.3333, 0.1782], ["N", 0.3333, 0.6667, 0.1782], ["N", 0.3333, 0.1667, 0.1782], ["N", 0.5, 0.5, 0.1782], ["N", 0.6667, 0.8333, 0.1782], ["N", 0.5, 0.0, 0.1782], ["N", 0.6667, 0.3333, 0.1782], ["N", 0.8333, 0.6667, 0.1782], ["N", 0.8333, 0.1667, 0.1782], ["Ga", 0.0, 0.5, 0.2196], ["Ga", 0.1667, 0.8333, 0.2196], ["Ga", 0.0, 0.0, 0.2196], ["Ga", 0.1667, 0.3333, 0.2196], ["Ga", 0.3333, 0.6667, 0.2196], ["Ga", 0.3333, 0.1667, 0.2196], ["Ga", 0.5, 0.5, 0.2196], ["Ga", 0.6667, 0.8333, 0.2196], ["Ga", 0.5, 0.0, 0.2196], ["Ga", 0.6667, 0.3333, 0.2196], ["Ga", 0.8333, 0.6667, 0.2196], ["Ga", 0.8333, 0.1667, 0.2196], ["N", 0.1667, 0.6667, 0.2331], ["N", 0.3333, 1.0, 0.2331], ["N", 0.1667, 0.1667, 0.2331], ["N", 0.3333, 0.5, 0.2331], ["N", 0.5, 0.8333, 0.2331], ["N", 0.5, 0.3333, 0.2331], ["N", 0.6667, 0.6667, 0.2331], ["N", 0.8333, 1.0, 0.2331], ["N", 0.6667, 0.1667, 0.2331], ["N", 0.8333, 0.5, 0.2331], ["N", 0.0, 0.8333, 0.2331], ["N", 1.0, 0.3333, 0.2331], ["H", 0.3333, 1.0, 0.2547], ["H", 0.1667, 0.1667, 0.2547], ["H", 0.3333, 0.5, 0.2547], ["H", 0.5, 0.8333, 0.2547], ["H", 0.6667, 0.6667, 0.2547], ["H", 0.6667, 0.1667, 0.2547], ["H", 0.8333, 0.5, 0.2547], ["H", 0.0, 0.8333, 0.2547], ["H", 1.0, 0.3333, 0.2547], ["O", 0.1418, 0.6969, 0.9134], ["P", 0.7179, 0.6396, 0.7991], ["O", 0.9508, 0.538, 0.8631], ["O", 0.2785, 0.2531, 0.9093], ["O", 0.3455, 0.1774, 0.96], ["O", 0.0688, 0.9957, 0.7126], ["O", 0.6734, 0.9846, 0.9117], ["Al", 0.1618, 0.1613, 0.6502], ["O", 0.5997, 0.9676, 0.8585], ["O", 0.8603, 0.7386, 0.8135], ["Al", 0.4676, 0.6944, 0.9465], ["Al", 0.9956, 0.2582, 0.9411], ["Al", 0.5079, 0.2018, 0.9458], ["O", 0.5435, 0.7094, 0.8661], ["O", 0.6823, 0.7287, 0.7797], ["O", 0.7641, 0.3414, 0.6246], ["Al", 0.0659, 0.8952, 0.7436], ["O", 0.8785, 0.8177, 0.9166], ["O", 0.1397, 0.307, 0.9621], ["O", 0.0359, 0.4848, 0.8142], ["Al", 0.1862, 0.8706, 0.896], ["Al", 0.3272, 0.4956, 0.6471], ["Al", 0.0935, 0.6345, 0.7288], ["Al", 0.6355, 0.812, 0.7036], ["O", 0.7336, 0.8415, 0.6335], ["O", 0.1592, 0.3962, 0.785], ["O", 0.3829, 0.4588, 0.8676], ["Al", 0.3694, 0.1425, 0.7713], ["O", 0.7265, 0.5206, 0.7845], ["Al", 0.2785, 0.0056, 0.8385], ["O", 0.4992, 0.5611, 0.633], ["O", 0.6065, 0.5764, 0.8224], ["O", 0.2129, 0.711, 0.6718], ["O", 0.2928, 0.6304, 0.63], ["O", 0.518, 0.0707, 0.6335], ["O", 0.3468, 0.027, 0.8021], ["Al", 0.0105, 0.0511, 0.8431], ["Al", 0.1047, 0.6132, 0.8407], ["Al", 0.7341, 0.4228, 0.656], ["O", 0.435, 0.7123, 0.9101], ["Al", 0.8081, 0.6292, 0.7071], ["Al", 0.2507, 0.0622, 0.706], ["Al", 0.0356, 0.5282, 0.8953], ["O", 0.9954, 0.5161, 0.961], ["O", 0.7719, 0.6715, 0.8739], ["O", 0.6795, 0.5327, 0.7302], ["P", 0.7027, 0.1204, 0.8522], ["Al", 0.1912, 0.439, 0.7106], ["O", 0.8289, 0.1679, 0.9596], ["Al", 0.9746, 0.0999, 0.7104], ["Al", 0.2383, 0.347, 0.7578], ["O", 0.9273, 0.0441, 0.812], ["Al", 0.5816, 0.8585, 0.8873], ["O", 0.5354, 0.0604, 0.9605], ["O", 0.5236, 0.2044, 0.9108], ["O", 0.9916, 0.1149, 0.6722], ["O", 0.7976, 0.1105, 0.6298], ["O", 0.2811, 0.7458, 0.7233], ["Al", 0.8015, 0.2029, 0.7476], ["Al", 0.0054, 0.8476, 0.9453], ["Al", 0.6951, 0.1781, 0.644], ["O", 0.9353, 0.9158, 0.7636], ["O", 0.3552, 0.0021, 0.6854], ["O", 0.6145, 0.8541, 0.9617], ["O", 0.2895, 0.126, 0.6295], ["O", 0.0154, 0.3659, 0.9089], ["Al", 0.8306, 0.5059, 0.9478], ["O", 0.1934, 0.7793, 0.8271], ["Al", 0.255, 0.8414, 0.7927], ["O", 0.8908, 0.9335, 0.8692], ["O", 0.6712, 0.3584, 0.961], ["O", 0.7047, 0.7041, 0.6851], ["Al", 0.8712, 0.0156, 0.6452], ["O", 0.491, 0.5647, 0.9608], ["Al", 0.2836, 0.2755, 0.8738], ["O", 0.3061, 0.5193, 0.7407], ["O", 0.5655, 0.7803, 0.7383], ["Al", 0.4108, 0.1467, 0.6573], ["Al", 0.8367, 0.1167, 0.7981], ["Al", 0.5153, 0.2369, 0.876], ["O", 0.2945, 0.2475, 0.7734], ["O", 0.3132, 0.9501, 0.8713], ["O", 0.1056, 0.2095, 0.8621], ["O", 0.9091, 0.2895, 0.7796], ["O", 0.3101, 0.6798, 0.9624], ["O", 0.1349, 0.8087, 0.9641], ["Al", 0.5736, 0.5635, 0.8584], ["Al", 0.3641, 0.8439, 0.6914], ["O", 0.1951, 0.5766, 0.8694], ["Al", 0.8663, 0.3618, 0.7027], ["O", 0.3437, 0.7665, 0.778], ["O", 0.1031, 0.8377, 0.7774], ["O", 0.0253, 0.8074, 0.8769], ["O", 0.0409, 0.5605, 0.6323], ["Al", 0.666, 0.0223, 0.9459], ["O", 0.006, 0.1359, 0.919], ["O", 0.6475, 0.2163, 0.8602], ["O", 0.0383, 0.0034, 0.963], ["O", 0.8465, 0.1709, 0.8662], ["O", 0.804, 0.9335, 0.7177], ["O", 0.0588, 0.5412, 0.7625], ["O", 0.8786, 0.2017, 0.7158], ["O", 0.8385, 0.5188, 0.6851], ["O", 0.5533, 0.3161, 0.6565], ["O", 0.8603, 0.6719, 0.961], ["Al", 0.9894, 0.2131, 0.8881], ["O", 0.7642, 0.5934, 0.633], ["O", 0.8578, 0.504, 0.9115], ["O", 0.9925, 0.7213, 0.7244], ["O", 0.7828, 0.3473, 0.7367], ["O", 0.2093, 0.3298, 0.6315], ["O", 0.7255, 0.1347, 0.8204], ["O", 0.1101, 0.9851, 0.8281], ["O", 0.6131, 0.4267, 0.8708], ["Al", 0.363, 0.6016, 0.8785], ["P", 0.0478, 0.4376, 0.7849], ["Al", 0.7505, 0.8753, 0.755], ["O", 0.0182, 0.0331, 0.6274], ["Al", 0.6716, 0.6699, 0.6486], ["Al", 0.9965, 0.8902, 0.7977], ["Al", 0.1768, 0.1325, 0.9349], ["O", 0.2926, 0.4882, 0.6813], ["O", 0.5412, 0.2417, 0.7617], ["Al", 0.1568, 0.6754, 0.95], ["Al", 0.7935, 0.5181, 0.878], ["O", 0.153, 0.9628, 0.9219], ["O", 0.2227, 0.8177, 0.6264], ["O", 0.0526, 0.4823, 0.7081], ["P", 0.8958, 0.8148, 0.8849], ["O", 0.1314, 0.2685, 0.7261], ["O", 0.7557, 0.0406, 0.7658], ["O", 0.7582, 0.2707, 0.6744], ["O", 0.2794, 0.1795, 0.6783], ["Al", 0.6701, 0.408, 0.7535], ["O", 0.3614, 0.191, 0.8552], ["Al", 0.3867, 0.7051, 0.7486], ["O", 0.521, 0.8469, 0.6844], ["O", 0.2677, 0.0237, 0.7417], ["P", 0.1855, 0.6797, 0.6411]]}, "structure_after_r2scan": {"lattice_angstrom": [[9.567, 5.524, 0.0], [-9.567, 5.524, 0.0], [0.0, 0.0, 47.305]], "sites_fractional": [["Ga", 0.9991, 0.4983, 0.5938], ["Ga", 0.1719, 0.8304, 0.5904], ["Ga", 0.0071, 0.9989, 0.5899], ["Ga", 0.1706, 0.327, 0.5931], ["Ga", 0.3343, 0.6636, 0.5903], ["Ga", 0.3326, 0.1617, 0.5931], ["Ga", 0.5037, 0.5025, 0.5946], ["Ga", 0.6764, 0.8348, 0.5947], ["Ga", 0.4993, 0.0044, 0.5958], ["Ga", 0.6752, 0.3324, 0.5919], ["Ga", 0.8278, 0.6543, 0.5956], ["Ga", 0.8324, 0.1606, 0.5915], ["N", 0.1674, 0.6606, 0.5776], ["N", 0.3364, 0.9985, 0.5786], ["N", 0.1716, 0.1666, 0.5775], ["N", 0.336, 0.4969, 0.5795], ["N", 0.5054, 0.8355, 0.5827], ["N", 0.5042, 0.3341, 0.5818], ["N", 0.6688, 0.6663, 0.5802], ["N", 0.8368, 0.9967, 0.5783], ["N", 0.6666, 0.1612, 0.5784], ["N", 0.8388, 0.5017, 0.5785], ["N", 0.9985, 0.8241, 0.581], ["N", 0.0028, 0.3314, 0.5815], ["Ga", 0.1661, 0.6653, 0.5373], ["Ga", 0.3348, 0.0006, 0.538], ["Ga", 0.1678, 0.1673, 0.5373], ["Ga", 0.3339, 0.499, 0.5382], ["Ga", 0.502, 0.8354, 0.5394], ["Ga", 0.5005, 0.3338, 0.5392], ["Ga", 0.6672, 0.6668, 0.5388], ["Ga", 0.833, 0.9993, 0.5377], ["Ga", 0.666, 0.1655, 0.538], ["Ga", 0.8346, 0.5012, 0.538], ["Ga", 0.9987, 0.8307, 0.5387], ["Ga", 0.0007, 0.3337, 0.5389], ["N", 0.0, 0.5, 0.5247], ["N", 0.1667, 0.8333, 0.5247], ["N", 0.0, 0.0, 0.5247], ["N", 0.1667, 0.3333, 0.5247], ["N", 0.3333, 0.6667, 0.5247], ["N", 0.3333, 0.1667, 0.5247], ["N", 0.5, 0.5, 0.5247], ["N", 0.6667, 0.8333, 0.5247], ["N", 0.5, 0.0, 0.5247], ["N", 0.6667, 0.3333, 0.5247], ["N", 0.8333, 0.6667, 0.5247], ["N", 0.8333, 0.1667, 0.5247], ["Ga", 0.0, 0.5, 0.4833], ["Ga", 0.1667, 0.8333, 0.4833], ["Ga", 0.0, 0.0, 0.4833], ["Ga", 0.1667, 0.3333, 0.4833], ["Ga", 0.3333, 0.6667, 0.4833], ["Ga", 0.3333, 0.1667, 0.4833], ["Ga", 0.5, 0.5, 0.4833], ["Ga", 0.6667, 0.8333, 0.4833], ["Ga", 0.5, 0.0, 0.4833], ["Ga", 0.6667, 0.3333, 0.4833], ["Ga", 0.8333, 0.6667, 0.4833], ["Ga", 0.8333, 0.1667, 0.4833], ["N", 0.1667, 0.6667, 0.4698], ["N", 0.3333, 1.0, 0.4698], ["N", 0.1667, 0.1667, 0.4698], ["N", 0.3333, 0.5, 0.4698], ["N", 0.5, 0.8333, 0.4698], ["N", 0.5, 0.3333, 0.4698], ["N", 0.6667, 0.6667, 0.4698], ["N", 0.8333, 1.0, 0.4698], ["N", 0.6667, 0.1667, 0.4698], ["N", 0.8333, 0.5, 0.4698], ["N", 0.0, 0.8333, 0.4698], ["N", 1.0, 0.3333, 0.4698], ["Ga", 0.1667, 0.6667, 0.4284], ["Ga", 0.3333, 1.0, 0.4284], ["Ga", 0.1667, 0.1667, 0.4284], ["Ga", 0.3333, 0.5, 0.4284], ["Ga", 0.5, 0.8333, 0.4284], ["Ga", 0.5, 0.3333, 0.4284], ["Ga", 0.6667, 0.6667, 0.4284], ["Ga", 0.8333, 1.0, 0.4284], ["Ga", 0.6667, 0.1667, 0.4284], ["Ga", 0.8333, 0.5, 0.4284], ["Ga", 0.0, 0.8333, 0.4284], ["Ga", 1.0, 0.3333, 0.4284], ["N", 0.0, 0.5, 0.4149], ["N", 0.1667, 0.8333, 0.4149], ["N", 0.0, 0.0, 0.4149], ["N", 0.1667, 0.3333, 0.4149], ["N", 0.3333, 0.6667, 0.4149], ["N", 0.3333, 0.1667, 0.4149], ["N", 0.5, 0.5, 0.4149], ["N", 0.6667, 0.8333, 0.4149], ["N", 0.5, 0.0, 0.4149], ["N", 0.6667, 0.3333, 0.4149], ["N", 0.8333, 0.6667, 0.4149], ["N", 0.8333, 0.1667, 0.4149], ["Ga", 0.0, 0.5, 0.3735], ["Ga", 0.1667, 0.8333, 0.3735], ["Ga", 0.0, 0.0, 0.3735], ["Ga", 0.1667, 0.3333, 0.3735], ["Ga", 0.3333, 0.6667, 0.3735], ["Ga", 0.3333, 0.1667, 0.3735], ["Ga", 0.5, 0.5, 0.3735], ["Ga", 0.6667, 0.8333, 0.3735], ["Ga", 0.5, 0.0, 0.3735], ["Ga", 0.6667, 0.3333, 0.3735], ["Ga", 0.8333, 0.6667, 0.3735], ["Ga", 0.8333, 0.1667, 0.3735], ["N", 0.1667, 0.6667, 0.36], ["N", 0.3333, 1.0, 0.36], ["N", 0.1667, 0.1667, 0.36], ["N", 0.3333, 0.5, 0.36], ["N", 0.5, 0.8333, 0.36], ["N", 0.5, 0.3333, 0.36], ["N", 0.6667, 0.6667, 0.36], ["N", 0.8333, 1.0, 0.36], ["N", 0.6667, 0.1667, 0.36], ["N", 0.8333, 0.5, 0.36], ["N", 0.0, 0.8333, 0.36], ["N", 1.0, 0.3333, 0.36], ["H", 0.3333, 1.0, 0.3384], ["H", 0.1667, 0.1667, 0.3384], ["H", 0.3333, 0.5, 0.3384], ["H", 0.5, 0.8333, 0.3384], ["H", 0.6667, 0.6667, 0.3384], ["H", 0.6667, 0.1667, 0.3384], ["H", 0.8333, 0.5, 0.3384], ["H", 0.0, 0.8333, 0.3384], ["H", 1.0, 0.3333, 0.3384], ["Ga", 0.9963, 0.4998, 0.0017], ["Ga", 0.1621, 0.8353, 0.0021], ["Ga", 0.0029, 0.0044, 0.0002], ["Ga", 0.1644, 0.3347, 0.9998], ["Ga", 0.3279, 0.6672, 0.0023], ["Ga", 0.3294, 0.1694, 0.9986], ["Ga", 0.4956, 0.5072, 0.9969], ["Ga", 0.6595, 0.8336, 0.9997], ["Ga", 0.4986, 0.0047, 0.9996], ["Ga", 0.6633, 0.3367, 0.001], ["Ga", 0.8331, 0.6701, 0.0003], ["Ga", 0.8321, 0.1695, 0.9999], ["N", 0.1617, 0.6666, 0.0148], ["N", 0.332, 0.0029, 0.0131], ["N", 0.1671, 0.17, 0.014], ["N", 0.3292, 0.5011, 0.0139], ["N", 0.4949, 0.8368, 0.0141], ["N", 0.4968, 0.3394, 0.0123], ["N", 0.6659, 0.6703, 0.0127], ["N", 0.831, 0.0008, 0.0123], ["N", 0.6663, 0.1704, 0.0137], ["N", 0.8305, 0.5017, 0.0139], ["N", 0.9963, 0.8354, 0.0148], ["N", 0.996, 0.334, 0.0138], ["Ga", 0.1662, 0.6666, 0.0556], ["Ga", 0.3338, 0.001, 0.0546], ["Ga", 0.1673, 0.1672, 0.0547], ["Ga", 0.3331, 0.4994, 0.0547], ["Ga", 0.4995, 0.8343, 0.0551], ["Ga", 0.4989, 0.3346, 0.054], ["Ga", 0.6662, 0.6668, 0.0542], ["Ga", 0.8332, 0.9998, 0.0542], ["Ga", 0.6669, 0.1672, 0.0548], ["Ga", 0.8329, 0.5004, 0.0551], ["Ga", 0.999, 0.8335, 0.0553], ["Ga", 0.9998, 0.3331, 0.0549], ["N", 0.0, 0.5, 0.0684], ["N", 0.1667, 0.8333, 0.0684], ["N", 0.0, 0.0, 0.0684], ["N", 0.1667, 0.3333, 0.0684], ["N", 0.3333, 0.6667, 0.0684], ["N", 0.3333, 0.1667, 0.0684], ["N", 0.5, 0.5, 0.0684], ["N", 0.6667, 0.8333, 0.0684], ["N", 0.5, 0.0, 0.0684], ["N", 0.6667, 0.3333, 0.0684], ["N", 0.8333, 0.6667, 0.0684], ["N", 0.8333, 0.1667, 0.0684], ["Ga", 0.0, 0.5, 0.1098], ["Ga", 0.1667, 0.8333, 0.1098], ["Ga", 0.0, 0.0, 0.1098], ["Ga", 0.1667, 0.3333, 0.1098], ["Ga", 0.3333, 0.6667, 0.1098], ["Ga", 0.3333, 0.1667, 0.1098], ["Ga", 0.5, 0.5, 0.1098], ["Ga", 0.6667, 0.8333, 0.1098], ["Ga", 0.5, 0.0, 0.1098], ["Ga", 0.6667, 0.3333, 0.1098], ["Ga", 0.8333, 0.6667, 0.1098], ["Ga", 0.8333, 0.1667, 0.1098], ["N", 0.1667, 0.6667, 0.1233], ["N", 0.3333, 1.0, 0.1233], ["N", 0.1667, 0.1667, 0.1233], ["N", 0.3333, 0.5, 0.1233], ["N", 0.5, 0.8333, 0.1233], ["N", 0.5, 0.3333, 0.1233], ["N", 0.6667, 0.6667, 0.1233], ["N", 0.8333, 1.0, 0.1233], ["N", 0.6667, 0.1667, 0.1233], ["N", 0.8333, 0.5, 0.1233], ["N", 0.0, 0.8333, 0.1233], ["N", 1.0, 0.3333, 0.1233], ["Ga", 0.1667, 0.6667, 0.1647], ["Ga", 0.3333, 1.0, 0.1647], ["Ga", 0.1667, 0.1667, 0.1647], ["Ga", 0.3333, 0.5, 0.1647], ["Ga", 0.5, 0.8333, 0.1647], ["Ga", 0.5, 0.3333, 0.1647], ["Ga", 0.6667, 0.6667, 0.1647], ["Ga", 0.8333, 1.0, 0.1647], ["Ga", 0.6667, 0.1667, 0.1647], ["Ga", 0.8333, 0.5, 0.1647], ["Ga", 0.0, 0.8333, 0.1647], ["Ga", 1.0, 0.3333, 0.1647], ["N", 0.0, 0.5, 0.1782], ["N", 0.1667, 0.8333, 0.1782], ["N", 0.0, 0.0, 0.1782], ["N", 0.1667, 0.3333, 0.1782], ["N", 0.3333, 0.6667, 0.1782], ["N", 0.3333, 0.1667, 0.1782], ["N", 0.5, 0.5, 0.1782], ["N", 0.6667, 0.8333, 0.1782], ["N", 0.5, 0.0, 0.1782], ["N", 0.6667, 0.3333, 0.1782], ["N", 0.8333, 0.6667, 0.1782], ["N", 0.8333, 0.1667, 0.1782], ["Ga", 0.0, 0.5, 0.2196], ["Ga", 0.1667, 0.8333, 0.2196], ["Ga", 0.0, 0.0, 0.2196], ["Ga", 0.1667, 0.3333, 0.2196], ["Ga", 0.3333, 0.6667, 0.2196], ["Ga", 0.3333, 0.1667, 0.2196], ["Ga", 0.5, 0.5, 0.2196], ["Ga", 0.6667, 0.8333, 0.2196], ["Ga", 0.5, 0.0, 0.2196], ["Ga", 0.6667, 0.3333, 0.2196], ["Ga", 0.8333, 0.6667, 0.2196], ["Ga", 0.8333, 0.1667, 0.2196], ["N", 0.1667, 0.6667, 0.2331], ["N", 0.3333, 1.0, 0.2331], ["N", 0.1667, 0.1667, 0.2331], ["N", 0.3333, 0.5, 0.2331], ["N", 0.5, 0.8333, 0.2331], ["N", 0.5, 0.3333, 0.2331], ["N", 0.6667, 0.6667, 0.2331], ["N", 0.8333, 1.0, 0.2331], ["N", 0.6667, 0.1667, 0.2331], ["N", 0.8333, 0.5, 0.2331], ["N", 0.0, 0.8333, 0.2331], ["N", 1.0, 0.3333, 0.2331], ["H", 0.3333, 1.0, 0.2547], ["H", 0.1667, 0.1667, 0.2547], ["H", 0.3333, 0.5, 0.2547], ["H", 0.5, 0.8333, 0.2547], ["H", 0.6667, 0.6667, 0.2547], ["H", 0.6667, 0.1667, 0.2547], ["H", 0.8333, 0.5, 0.2547], ["H", 0.0, 0.8333, 0.2547], ["H", 1.0, 0.3333, 0.2547], ["O", 0.1372, 0.684, 0.9134], ["P", 0.714, 0.6233, 0.7995], ["O", 0.9463, 0.525, 0.8631], ["O", 0.2795, 0.2418, 0.9088], ["O", 0.3447, 0.1688, 0.9598], ["O", 0.0652, 0.9831, 0.713], ["O", 0.6738, 0.9703, 0.9121], ["Al", 0.1603, 0.1555, 0.651], ["O", 0.5889, 0.9588, 0.8598], ["O", 0.857, 0.7204, 0.8138], ["Al", 0.4653, 0.6861, 0.9464], ["Al", 0.995, 0.2501, 0.9409], ["Al", 0.5068, 0.193, 0.9455], ["O", 0.5418, 0.6993, 0.8663], ["O", 0.6794, 0.7139, 0.7803], ["O", 0.7618, 0.3356, 0.6252], ["Al", 0.0636, 0.8821, 0.744], ["O", 0.8765, 0.8055, 0.9166], ["O", 0.1374, 0.3121, 0.9624], ["O", 0.0328, 0.4694, 0.8148], ["Al", 0.182, 0.8553, 0.8957], ["Al", 0.3266, 0.4905, 0.6477], ["Al", 0.0912, 0.6218, 0.7299], ["Al", 0.6347, 0.8013, 0.7044], ["O", 0.7333, 0.8369, 0.6338], ["O", 0.153, 0.3784, 0.7853], ["O", 0.3788, 0.4476, 0.8674], ["Al", 0.3683, 0.1298, 0.7716], ["O", 0.7218, 0.5041, 0.7849], ["Al", 0.2739, 0.9912, 0.8384], ["O", 0.4986, 0.5566, 0.6333], ["O", 0.6024, 0.5603, 0.8228], ["O", 0.2114, 0.7034, 0.6724], ["O", 0.2928, 0.6261, 0.6304], ["O", 0.5171, 0.063, 0.6335], ["O", 0.3423, 0.0128, 0.8021], ["Al", 0.0062, 0.0373, 0.8428], ["Al", 0.1, 0.5999, 0.8408], ["Al", 0.7321, 0.413, 0.6571], ["O", 0.4308, 0.7011, 0.9101], ["Al", 0.8074, 0.6175, 0.7079], ["Al", 0.2468, 0.0513, 0.7066], ["Al", 0.0318, 0.5153, 0.895], ["O", 0.9926, 0.5095, 0.9613], ["O", 0.7678, 0.6583, 0.8743], ["O", 0.6768, 0.5192, 0.7305], ["P", 0.6977, 0.1091, 0.8528], ["Al", 0.1895, 0.4272, 0.7113], ["O", 0.828, 0.1589, 0.9595], ["Al", 0.9726, 0.0884, 0.7112], ["Al", 0.2359, 0.3336, 0.7583], ["O", 0.9205, 0.036, 0.813], ["Al", 0.577, 0.8471, 0.8875], ["O", 0.5352, 0.0532, 0.9606], ["O", 0.5207, 0.187, 0.9107], ["O", 0.9908, 0.107, 0.6728], ["O", 0.798, 0.1063, 0.63], ["O", 0.279, 0.7336, 0.7241], ["Al", 0.796, 0.1894, 0.7481], ["Al", 0.0033, 0.8381, 0.945], ["Al", 0.6929, 0.1713, 0.6443], ["O", 0.9338, 0.9005, 0.7647], ["O", 0.3535, 0.9929, 0.686], ["O", 0.6116, 0.8462, 0.9621], ["O", 0.2889, 0.1215, 0.63], ["O", 0.0102, 0.3522, 0.9084], ["Al", 0.8284, 0.4983, 0.9477], ["O", 0.1873, 0.7653, 0.827], ["Al", 0.2544, 0.827, 0.7929], ["O", 0.8883, 0.9205, 0.8693], ["O", 0.6691, 0.3512, 0.9609], ["O", 0.7024, 0.6944, 0.6856], ["Al", 0.8707, 0.0109, 0.6458], ["O", 0.4899, 0.5577, 0.9609], ["Al", 0.2814, 0.264, 0.8733], ["O", 0.3035, 0.5062, 0.7413], ["O", 0.5636, 0.7667, 0.7389], ["Al", 0.407, 0.1382, 0.6584], ["Al", 0.8287, 0.1044, 0.7987], ["Al", 0.5126, 0.225, 0.8762], ["O", 0.2961, 0.2372, 0.7737], ["O", 0.3084, 0.9347, 0.871], ["O", 0.1022, 0.1945, 0.8624], ["O", 0.9025, 0.2767, 0.7802], ["O", 0.3088, 0.6738, 0.9625], ["O", 0.133, 0.8, 0.964], ["Al", 0.5698, 0.5516, 0.8588], ["Al", 0.363, 0.8346, 0.6926], ["O", 0.1917, 0.5656, 0.8696], ["Al", 0.8657, 0.3486, 0.7035], ["O", 0.3441, 0.7522, 0.7789], ["O", 0.102, 0.8192, 0.777], ["O", 0.0215, 0.7933, 0.8768], ["O", 0.0407, 0.5553, 0.6326], ["Al", 0.6647, 0.0137, 0.9457], ["O", 0.0079, 0.1269, 0.9193], ["O", 0.6521, 0.2127, 0.8612], ["O", 0.0393, 0.9955, 0.9628], ["O", 0.8414, 0.1533, 0.8662], ["O", 0.8027, 0.922, 0.7187], ["O", 0.0566, 0.5274, 0.7632], ["O", 0.8759, 0.1892, 0.7166], ["O", 0.838, 0.5106, 0.6852], ["O", 0.5518, 0.3058, 0.6574], ["O", 0.8584, 0.6642, 0.9611], ["Al", 0.9851, 0.1981, 0.888], ["O", 0.7634, 0.5894, 0.6329], ["O", 0.8544, 0.4928, 0.9116], ["O", 0.9895, 0.7079, 0.7248], ["O", 0.7808, 0.3353, 0.7369], ["O", 0.209, 0.3252, 0.6318], ["O", 0.7152, 0.1199, 0.8208], ["O", 0.1046, 0.9695, 0.8279], ["O", 0.6068, 0.4145, 0.8719], ["Al", 0.3601, 0.5906, 0.8782], ["P", 0.0436, 0.4223, 0.7854], ["Al", 0.7488, 0.8624, 0.756], ["O", 0.0174, 0.0298, 0.6276], ["Al", 0.6717, 0.665, 0.6491], ["Al", 0.9966, 0.8676, 0.7979], ["Al", 0.1753, 0.1184, 0.9334], ["O", 0.2899, 0.4786, 0.6818], ["O", 0.5403, 0.2266, 0.7619], ["Al", 0.1544, 0.6662, 0.9499], ["Al", 0.7884, 0.5035, 0.878], ["O", 0.1506, 0.9497, 0.9214], ["O", 0.2207, 0.8125, 0.6271], ["O", 0.0512, 0.4706, 0.7087], ["P", 0.8923, 0.8012, 0.8848], ["O", 0.1299, 0.2563, 0.7265], ["O", 0.7505, 0.0274, 0.7663], ["O", 0.7587, 0.2612, 0.6747], ["O", 0.276, 0.1694, 0.679], ["Al", 0.6673, 0.3942, 0.7537], ["O", 0.3589, 0.1774, 0.8552], ["Al", 0.3854, 0.6918, 0.7493], ["O", 0.5197, 0.8369, 0.6853], ["O", 0.2651, 0.0124, 0.742], ["P", 0.1848, 0.6746, 0.6416]]}, "definitions": "The barrier for holes is the channel's valence edge less the insulator's, and that for electrons is the insulator's conduction edge less the channel's. By our own rule, the glass's valence edge passes over one filled level for every 20 anions, which in oxides usually puts it 0.2 to 0.7 eV under the highest, and with nitrogen can put it further. Its conduction edge passes over up to as many empty levels that are spread over fewer than ten atoms.", "run_times": ["r²SCAN and HSE06 on the channel's crystal (4 atoms): 11 s on 16 vCPUs (Intel Xeon).", "melt, quench and vibrations of the glass with PET-MAD, 6 runs (125 atoms): 2,635 to 2,903 s each on 4 vCPUs (AMD EPYC).", "r²SCAN relaxation of the glass in the DFT code, 6 runs (125 atoms): 137 to 441 s each on 16 vCPUs (AMD EPYC, Intel Xeon).", "levels of the glass in the DFT code, once with HSE06 and twice with dielectric-dependent PBE0, 6 runs (125 atoms): 183 to 365 s each on 16 vCPUs (AMD EPYC, Intel Xeon).", "melt and quench of the insulator on the channel with PET-MAD, 10 runs (307 atoms): 667 to 1,964 s each on 16 vCPUs (AMD EPYC, Intel Xeon).", "r²SCAN relaxation of the stack in the DFT code, 10 runs (397 atoms): 313 to 901 s each on 16 vCPUs (AMD EPYC, Intel Xeon)."]}